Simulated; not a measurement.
{"formula": "C4H12N18O4Zn", "space_group": "P2_1/c", "property": "orbital make-up of the electronic states", "method": {"name": "r²SCAN+rVV10, with Löwdin's projections of the states", "program": "our DFT code", "known_error": "In our tests on 61 crystals, our DFT code and VASP agreed within 0.05 eV on a centre and 1 point on a share nine times in ten, but another choice of orbitals often changes a share by 10 to 60% of itself, and typically moves a centre by 0.1 eV, or by 0.3 for an early metal's d and 0.7 for a metal's p."}, "notes": ["Our DFT code projects the states on free atoms' orbitals, made orthogonal by Löwdin's method, and our own script averages over energy, so counts and shares are approximate.", "A shell's centre is the mean energy of the middle 80% of its filled states, over all its element's atoms, and its marks are the means around their 10% and 90% points. Its count includes its share of the bonds, so a formally empty shell has one too.", "In our tests against measurement (in arXiv:1505.05245 and arXiv:2007.11150), r²SCAN put the d states of Zn and Cd 1.6 to 3.2 eV too high.", "Energies are from the valence-band top, and states are counted down to −12 eV, or −17 for Zn 3d. A shell may have gaps between its marks, so its centre is a mean and needn't be a level. Weight in a distant band can pull a mark far out, and the centre too.", "The shares of the highest filled and the lowest empty state are means over any states that are degenerate with them. Those within 0.3 eV can differ, since a flatter band nearby can outweigh that state.", "The rest of the states lies in shells that aren't named, such as most elements' outer s, or in no orbital, as between the atoms. Most metals' empty p shells aren't projected on, so their neighbours' counts and shares take in part of that weight.", "The remaining notes are on the crystal's structure and ground state.", "In a crystal of molecules, the gap in r²SCAN+rVV10 was typically 35 to 45% narrower than by G₀W₀ in our tests."], "caution": "Some of these results are doubtful; see the notes after them.", "values": {"filled_shells": {"Zn 3d": {"electrons_per_atom": 10.0, "centre_eV": -4.33, "lower_mark_eV": -5.7, "upper_mark_eV": -2.1}, "C 2p": {"electrons_per_atom": 1.8, "centre_eV": -6.13, "lower_mark_eV": -10.7, "upper_mark_eV": -1.8}, "O 2p": {"electrons_per_atom": 5.1, "centre_eV": -4.06, "lower_mark_eV": -7.7, "upper_mark_eV": -1.4}, "N 2p": {"electrons_per_atom": 3.2, "centre_eV": -4.57, "lower_mark_eV": -9.5, "upper_mark_eV": -1.2}, "H 1s": {"electrons_per_atom": 0.4, "centre_eV": -7.62, "lower_mark_eV": -9.7, "upper_mark_eV": -4.4}}, "shares_within_0.3_eV_of_the_valence_band_top_percent": {"N 2p": 91, "C 2p": 6, "O 2p": 1, "the rest": 1}, "shares_within_0.3_eV_of_the_conduction_band_bottom_percent": {"N 2p": 93, "C 2p": 2, "the rest": 4}, "shares_of_the_highest_filled_state_percent": {"N 2p": 92, "C 2p": 6, "Zn 3d": 1, "the rest": 1}, "shares_of_the_lowest_empty_state_percent": {"N 2p": 94, "C 2p": 1, "H 1s": 1, "the rest": 5}}, "structure": {"cell": {"a": 7.399, "b": 15.022, "c": 6.603, "beta": 107.47}, "sites": [["Zn", "2a", 0, 0, 0], ["C", "4e", 0.2588, 0.1725, 0.0829], ["C", "4e", 0.4289, 0.0398, 0.2201], ["O", "4e", 0.0378, 0.5434, 0.2123], ["O", "4e", 0.3588, 0.7361, 0.9946], ["N", "4e", 0.0101, 0.7044, 0.641], ["N", "4e", 0.0733, 0.2211, 0.4188], ["N", "4e", 0.0989, 0.1359, 0.9577], ["N", "4e", 0.2432, 0.2387, 0.5587], ["N", "4e", 0.2883, 0.5186, 0.6456], ["N", "4e", 0.3707, 0.5983, 0.6839], ["N", "4e", 0.4099, 0.1307, 0.2126], ["N", "4e", 0.4056, 0.0011, 0.6957], ["N", "4e", 0.4494, 0.0878, 0.7214], ["H", "4e", 0.0079, 0.6046, 0.1644], ["H", "4e", 0.158, 0.5284, 0.1857], ["H", "4e", 0.2486, 0.7152, 0.8826], ["H", "4e", 0.3237, 0.708, 0.5491], ["H", "4e", 0.3319, 0.1843, 0.6272], ["H", "4e", 0.517, 0.169, 0.3154]], "relaxed_in": "r²SCAN+rVV10", "starting_structure": "a measured one from the Crystallography Open Database"}, "ground_state": {"method": "r²SCAN+rVV10", "program": "our DFT code", "energy_above_hull_meV_per_atom": 217, "magnetic_order": "none"}, "notes_on_the_results": {"notes": ["What a shell has below the lowest energy that is counted, as in the 2s bands of N, O and F, is left out, so its count can be short. That limit may run through a band here, so the marks and centres of C 2p may depend on it.", "The remaining notes are on the crystal's structure and ground state.", "Its volume ends 6% smaller than in the measured structure from which it began. The calculation leaves out thermal and zero-point expansion."]}, "run_times": {"this_property": ["Our DFT code, r²SCAN+rVV10 single point with density of states (78 atoms, 48 k-points, 288-point k-mesh for the density of states): 3.0 min on 16 vCPUs (Intel Xeon)."]}}